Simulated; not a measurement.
{"material": "amorphous Co₇₁Hf₂₀Zr₉", "nominal_atomic_percent": {"Co": 71.0, "Hf": 20.0, "Zr": 9.0}, "how_its_cells_were_made": "The learned potential PET-OMat-S 1.0 cooled 4 melts of about 100 atoms (starting temperature 2000 to 2100 K) at 15 to 16 K/ps, with its pressure corrected to DFT's, to 45% of their starting temperature, and then to 300 K in a few ps. VASP, in r²SCAN at one k-point, with collinear spin from a ferromagnetic start, then relaxed each glass's atoms and volume at 0 K. So fast a quench leaves more disorder than a real glass has, and the composition may really crystallise or unmix.", "cell": "Number 2 of 4. One cell's values scatter about the glass's.", "atoms_in_the_cell": {"Co": 72, "Hf": 20, "Zr": 9}, "structure": {"method": "A learned potential's quench, relaxed in r²SCAN by VASP.", "cubic_cell_side_angstrom": 11.17, "positions_angstrom": {"Co": [[0.61, 6.31, 0.91], [1.86, 2.26, 1.12], [0.68, 5.54, 7.31], [0.64, 7.0, 3.18], [8.03, 0.54, 7.15], [3.49, 4.93, 6.38], [6.68, 1.13, 0.66], [5.19, 5.82, 1.24], [2.51, 11.0, 2.61], [6.46, 8.18, 0.21], [1.35, 9.68, 8.27], [4.8, 4.45, 8.45], [2.1, 4.82, 4.29], [6.32, 0.84, 3.0], [4.05, 1.46, 3.27], [4.79, 9.47, 9.75], [11.07, 0.78, 4.2], [8.44, 1.77, 2.4], [5.49, 6.16, 6.74], [9.83, 4.83, 9.16], [10.76, 6.05, 5.15], [3.85, 2.98, 5.0], [4.16, 1.63, 0.89], [7.64, 9.66, 1.58], [0.16, 9.75, 10.42], [2.87, 8.79, 3.58], [8.97, 0.37, 0.58], [0.35, 10.32, 6.37], [9.62, 6.47, 7.53], [1.82, 6.9, 5.21], [1.05, 4.39, 2.22], [3.49, 3.7, 2.6], [1.48, 1.01, 7.91], [6.65, 7.39, 4.95], [5.1, 7.89, 2.89], [10.51, 2.78, 1.54], [2.69, 8.59, 9.87], [10.04, 5.66, 2.77], [7.48, 9.58, 6.61], [9.42, 10.28, 5.35], [5.74, 3.74, 6.3], [7.01, 3.06, 4.17], [9.94, 4.15, 6.76], [8.95, 9.59, 10.46], [5.97, 11.0, 8.21], [5.87, 2.97, 10.25], [9.06, 2.56, 8.46], [8.11, 0.59, 9.43], [9.15, 8.04, 5.91], [9.25, 7.83, 3.69], [0.33, 7.9, 6.75], [7.37, 7.29, 7.4], [6.52, 2.19, 8.18], [3.55, 10.53, 8.04], [8.27, 4.2, 2.38], [7.03, 8.98, 8.9], [6.78, 5.06, 10.88], [4.07, 7.31, 5.01], [9.57, 5.44, 0.49], [4.5, 10.25, 4.25], [2.42, 6.38, 10.58], [0.28, 3.11, 8.4], [5.02, 0.83, 10.03], [1.58, 2.36, 3.53], [9.25, 10.68, 3.0], [6.71, 10.41, 10.65], [2.47, 9.06, 6.03], [2.38, 4.7, 8.74], [8.38, 1.1, 4.66], [4.1, 7.81, 0.42], [2.14, 2.45, 9.79], [8.02, 2.85, 6.26]], "Hf": [[10.38, 1.36, 6.63], [8.41, 7.02, 10.02], [1.46, 3.31, 6.18], [1.78, 8.77, 1.14], [0.37, 9.3, 4.06], [5.08, 9.01, 6.64], [0.5, 4.12, 10.76], [0.28, 7.23, 9.55], [3.84, 2.07, 7.92], [7.05, 9.62, 4.04], [5.96, 3.3, 1.81], [8.17, 5.5, 5.16], [5.25, 5.22, 4.09], [2.82, 7.14, 7.7], [5.34, 6.8, 9.44], [7.45, 4.67, 8.2], [9.67, 9.49, 8.06], [10.75, 0.99, 9.87], [2.99, 6.32, 2.39], [0.2, 0.28, 1.67]], "Zr": [[7.46, 6.73, 2.18], [2.43, 0.39, 5.42], [10.0, 8.42, 1.32], [10.19, 3.33, 4.13], [4.84, 10.2, 1.54], [2.54, 0.04, 10.49], [8.48, 3.01, 10.96], [3.7, 4.15, 11.06], [5.74, 1.0, 5.64]]}}, "density": {"method": "The volume that VASP's r²SCAN gave after the learned potential's quench.", "known_error": "Against 31 measured amorphous metals it was 3% high on average, and its root-mean-square error in a change was 9%.", "g_per_cm3": 10.3}}